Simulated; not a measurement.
{"formula": "Ca2MgO3", "space_group": "P-3m1", "property": "point defect", "of": {"defect": "Li on Mg's site"}, "method": {"name": "DD-RSH-CAM supercell at one k-point, with the atoms held where r²SCAN left them after a search in PBEsol, and corrected for its size", "program": "VASP 6.6.1, with our DFT code for the band gap and the permittivities, and pydefect 0.10.1 for the correction", "known_error": "Four deep acceptors' levels were 0.4 to 1.2 eV deeper than measured."}, "notes": ["Charges from +3 to −1 were calculated, in a supercell of 54 atoms whose images lie 9.8 Å apart. There, at one mean-value k-point, away from Γ, VASP relaxed 16 defect structures with PBEsol, and then, with r²SCAN, the best at each charge that the defect held. A relaxation stops, often at its first step in the second functional, once it is predicted to gain under 4 meV more in the first or 8 meV in the second, and that gain is counted. One that runs out of steps may have up to 50 meV left. The size correction (after Kumagai and Oba) uses a static permittivity of 13.2 to 13.9 by axis.", "This Li has no valence electron left to give once the defect's charge is −1, so at +1 the further holes are on the host's atoms. Only the nearest neighbours are listed, so longer bonds may be left out.", "The remaining notes are on the crystal's structure and ground state.", "The gap in r²SCAN is typically 20 to 30% too narrow, by our tests."], "caution": "Some of these results are doubtful; see the notes after them.", "values": {"host_band_gap_eV": 7.55, "stable_charges": [1, 0, -1], "further_charges_may_be_stable": true, "transition_levels": [{"charges": "+1/0", "above_valence_band_eV": 1.33, "below_conduction_band_eV": 6.21}, {"charges": "0/-1", "above_valence_band_eV": 1.83, "below_conduction_band_eV": 5.71}]}, "structure": {"cell": {"a": 3.257, "c": 7.999}, "sites": [["Ca", "2d", "1/3", "2/3", 0.323], ["Mg", "1a", 0, 0, 0], ["O", "1b", 0, 0, 0.5], ["O", "2d", "1/3", "2/3", 0.8536]], "relaxed_in": "r²SCAN", "starting_structure": "a calculated one from the Open Quantum Materials Database"}, "ground_state": {"method": "r²SCAN", "program": "our DFT code", "energy_above_hull_meV_per_atom": 80, "magnetic_order": "none"}, "notes_on_the_results": {"notes": ["VASP then ran DD-RSH-CAM on three of the defect's structures and on the perfect cell, with the atoms held. Those are the states that were stable in r²SCAN or might become so, and the hybrid hasn't tested any other charge. The valence-band top is the perfect cell's highest level, moved by r²SCAN's step from its k-point to the true top, and the gap of 7.5 eV is DD-RSH-CAM's by our DFT code. DD-RSH-CAM's share of exact exchange falls from 100% at short range to 29% at long range, which is the inverse of the crystal's electronic permittivity, and is half way between at 0.3 Å.", "As the Fermi level rises through the gap, the defect's charge goes from +1 to 0, then −1. (+1/0) lies 1.33 eV above the valence-band top and 6.21 eV below the conduction-band bottom. (0/−1) lies 1.83 eV above the valence-band top and 5.71 eV below the conduction-band bottom.", "Counting from the valence-band top, the study from r²SCAN's energies, in HSE06's gap of 5.7 eV, has (0/−1) at 1.05 eV. That puts (0/−1) 4.68 eV below HSE06's conduction-band bottom. That study's energy at a charge of 0 isn't plain r²SCAN's, whose self-interaction tends to spread a carrier. The trapped hole's energy is taken from its orbital, as calculated in the same structure without that carrier.", "At a charge of −1, it has 6 O at 2.27 to 2.33 Å, where Mg had 6 O at 2.22 Å. At a charge of 0, with one unpaired electron and 83% of the atoms' spin on one O, it has 5 O at 2.01 to 2.40 Å, where Mg had 6 O at 2.22 Å (of which 1 O is now 2.62 Å away), and lies 0.3 Å off the site. At a charge of +1, it has 4 O at 1.96 to 2.33 Å, where Mg had 6 O at 2.22 Å (of which 2 O are now 2.50 Å away), and lies 0.4 Å off the site, and one O atom has moved 1.4 Å off its site, and two O have formed a bond of 1.51 Å.", "At a charge of +1, DD-RSH-CAM leaves a force of 0.9 eV/Å, net of any in the perfect cell, on an atom, so that state might gain up to some tenths of an eV by relaxing. With self-interaction taken out, the study in r²SCAN traps a hole 1.05 eV from the valence-band top, at a charge of 0. Methods can differ by half an eV or more on such a carrier, even on one structure.", "No starting structure put a second hole into the first one's distortion, so a state with two may lie lower than any here, which would deepen its level or add one.", "In the study in r²SCAN, the last hole at a charge of +1 is bound hardly more deeply, if at all, than one that traps itself in the perfect crystal, which gains 0.40 eV with its self-interaction avoided. So it may belong or pass to the host, and that charge may not be stable. In our tests on nine oxides of Zn, Cd or main-group metals, DD-RSH-CAM's gap was always wider than the measured one, by 0.7 eV on average. So this gap may be too wide, and levels may lie nearer one edge or both than is given."]}, "run_times": {"this_property": ["Our DFT code, r²SCAN DFPT permittivity and Born charges with their ground state (6 atoms, 144 k-points, further k-points of its own for the field's response): 7 s on 4 vCPUs (Intel Xeon 6975P-C).", "Our DFT code, RPA@r²SCAN dielectric matrix at one q-point with its ground state (6 atoms, 9 k-points, 660 empty bands, 150 eV screening cutoff): 5 s on 4 vCPUs (AMD EPYC).", "Our DFT code, DD-RSH-CAM single point (6 atoms, 72 k-points): 11 s on 16 vCPUs (AMD EPYC).", "Our DFT code, DD-RSH-CAM's screened stand-in single point with band energies (6 atoms, 72 k-points, bands at 1 k-point): 7 s on 16 vCPUs (Intel Xeon).", "Our DFT code, r²SCAN single point (6 atoms, 144 k-points): 2 s on 4 vCPUs (Intel Xeon 6975P-C).", "Our DFT code, HSE06 single point with band energies (6 atoms, 72 k-points, bands at 1 k-point): 7 s on 16 vCPUs (AMD EPYC).", "Our DFT code, r²SCAN single point with band energies (6 atoms, 243 k-points, bands at 4 k-points): 4 s on 4 vCPUs (Intel Xeon 6975P-C).", "Our DFT code, r²SCAN DFPT Γ-point phonons, permittivity and Born charges with their ground state (6 atoms, 144 k-points, further k-points of its own for the field's response): 19 s on 4 vCPUs (AMD EPYC).", "pydefect, finite-size charge corrections, 25 runs: 2 to 4 s each on 4 vCPUs, summing to 64 s.", "Its runs, timed or not, include those on the perfect crystal, and the semilocal search for the defect's structures."]}}